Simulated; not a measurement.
{"formula": "CrFe3", "space_group": "Immm", "property": "plasma frequency and Fermi velocity", "method": {"name": "r²SCAN", "program": "The DFT code and BoltzTraP2 26.3.1", "known_error": "In our tests on 28 metals, its plasma frequencies missed the measured ones by 13% in the median and were mostly too high, most of all in the magnets Fe and FeSn, at 1.7 and 2.6 times the measured."}, "notes": ["BoltzTraP2 interpolated the bands from 639 irreducible k-points. The sums over the Fermi surface are at 300 K, without spin–orbit coupling. The plasma frequency is Drude's, unscreened. All electrons are taken to have one mean free path λ, which isn't calculated. Correlations that make electrons heavier are left out.", "These are the figures of the magnetic order that is given, and can change much with that order.", "The remaining notes are on the crystal's structure and ground state.", "r²SCAN puts the magnetic metals Cr, Fe and Co too low in energy beside many of their compounds, so one that has been made can seem unstable, most of all where that element is among its competing phases.", "r²SCAN can give a metal moments that are too large, or that the real one lacks, and can choose the wrong order."], "values": {"plasma_frequency_eV": 4.24, "rms_fermi_velocity_1e5_m_per_s": 3.36, "resistivity_times_mean_free_path_1e-16_ohm_m2": 10.0, "lowest_plasma_frequency_eV": 3.72, "highest_plasma_frequency_eV": 4.63, "resistivity_times_mean_free_path_along_best_axis_1e-16_ohm_m2": 8.25, "resistivity_times_mean_free_path_along_worst_axis_1e-16_ohm_m2": 13.7, "spin_polarisation_of_current_percent": -8}, "structure": {"cell": {"a": 2.917, "b": 4.012, "c": 8.078}, "sites": [["Cr", "2a", 0, 0, 0], ["Fe", "2c", 0.5, 0.5, 0], ["Fe", "4j", 0.5, 0, 0.2526]], "relaxed_in": "r²SCAN", "starting_structure": "a calculated one from the Alexandria database"}, "ground_state": {"method": "r²SCAN", "program": "dft", "energy_above_hull_meV_per_atom": 122, "magnetic_order": "ferrimagnetic"}, "notes_on_the_results": {"notes": ["The plasma frequency is 4.63 eV along a, 4.30 along b and 3.72 along c, with a root mean square of 4.24.", "The resistivity times λ is 8.25 × 10⁻¹⁶ Ω m² along a, 9.52 along b and 13.7 along c, with a harmonic mean of 10.0.", "The mean plasma frequency is 2.87 eV for the majority spin and 3.12 eV for the minority spin, which add in squares. In these sums the two spins have 0.30 and 0.42 states per eV and atom, with root-mean-square velocities of 3.54 and 3.22 × 10⁵ m/s. With one relaxation time, the current's spin polarisation is 8%, in favour of the minority spin."]}, "run_times": {"this_property": ["r²SCAN single point with band energies, 3 runs (4 atoms, 4,320 k-points, spin-polarised): from 18 s (bands at 249 k-points) to 26 s (bands at 639 k-points) on 16 vCPUs (Intel Xeon), summing to 63 s.", "BoltzTraP2, band interpolation and Boltzmann transport, 2 runs (4 atoms, 10 bands): 7 s (249 irreducible k-points) and 9 s (639 irreducible k-points) on 4 vCPUs (AMD EPYC).", "Together these used 18 vCPU-minutes."]}}